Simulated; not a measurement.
{"formula": "La6Pt4Sn", "space_group": "Cmcm", "property": "orbital make-up of the electronic states", "method": {"name": "r²SCAN, with Löwdin's projections of the states", "program": "our DFT code", "known_error": "In our tests on 61 crystals, our DFT code and VASP agreed within 0.05 eV on a centre and 1 point on a share nine times in ten, but another choice of orbitals often changes a share by 10 to 60% of itself, and typically moves a centre by 0.1 eV, or by 0.3 for an early metal's d and 0.7 for a metal's p."}, "notes": ["Our DFT code projects the states on free atoms' orbitals, made orthogonal by Löwdin's method, and our own script averages over energy, so counts and shares are approximate.", "A shell's centre is the mean energy of the middle 80% of its filled states, over all its element's atoms, and its marks are the means around their 10% and 90% points. Its count includes its share of the bonds, so a formally empty shell has one too.", "Energies are from the Fermi level, and states are counted down to −12 eV, or −17 for La 5d, Sn 5s and Sn 5p. A shell may have gaps between its marks, so its centre is a mean and needn't be a level. Weight in a distant band can pull a mark far out, and the centre too.", "Densities of states are of both spins, and are converged to about 5%, except beside narrow peaks and in dips. Those at the Fermi level are averaged over about 0.1 eV, so beside a steep edge they take in its tail.", "The rest of the states lies in shells that aren't named, such as most elements' outer s, or in no orbital, as between the atoms. Most metals' empty p shells aren't projected on, so their neighbours' counts and shares take in part of that weight.", "The d shell of La is wide enough to take in part of the neighbours' states, so its weight in the filled states and at the Fermi level can be too high.", "The f shell of La is empty in the free atom, so its count is mixed in from other states, and its weight in the filled states and at the Fermi level depends much on the projection.", "These states are calculated without spin–orbit coupling, which would split Pt 5d and Sn 5p.", "The remaining notes are on the crystal's structure and ground state.", "r²SCAN can give a metal moments that are too large, or that the real one lacks, and can choose the wrong order."], "caution": "The crystal's structure or ground state is in some doubt; see the notes after the results.", "values": {"filled_shells": {"La 5d": {"electrons_per_atom": 2.0, "centre_eV": -2.5, "lower_mark_eV": -4.4, "upper_mark_eV": -0.3}, "La 4f": {"electrons_per_atom": 0.2, "centre_eV": -2.38, "lower_mark_eV": -3.9, "upper_mark_eV": -0.2}, "Pt 5d": {"electrons_per_atom": 8.9, "centre_eV": -3.65, "lower_mark_eV": -4.2, "upper_mark_eV": -3.2}, "Sn 5s": {"electrons_per_atom": 1.4, "centre_eV": -6.88, "lower_mark_eV": -7.1, "upper_mark_eV": -5.8}, "Sn 5p": {"electrons_per_atom": 3.0, "centre_eV": -1.39, "lower_mark_eV": -2.4, "upper_mark_eV": -0.5}}, "states_at_the_fermi_level_per_eV_per_atom": 0.59, "mean_states_per_eV_per_atom_in_ranges_from_the_fermi_level": {"−1.5 to 0 eV": 0.52, "−0.3 to 0 eV": 0.58, "0 to 0.3 eV": 0.62, "0 to 1.5 eV": 1.18}, "shares_at_the_fermi_level_percent": {"La 5d": 60, "La 4f": 8, "Sn 5p": 5, "Pt 5d": 4, "the rest": 23}, "states_at_the_fermi_level_per_eV_per_atom_of_its_element": {"La 5d": 0.65, "La 4f": 0.081, "Pt 5d": 0.061, "Sn 5s": 0.021, "Sn 5p": 0.34}}, "structure": {"cell": {"a": 4.37, "b": 14.103, "c": 21.386}, "sites": [["La", "4a", 0, 0, 0], ["La", "4c", 0, 0.1721, 0.25], ["La", "8f", 0, 0.2679, 0.5853], ["La", "8f", 0, 0.4601, 0.1582], ["Pt", "8f", 0, 0.0967, 0.124], ["Pt", "8f", 0, 0.3623, 0.0411], ["Sn", "4c", 0, 0.8441, 0.25]], "relaxed_in": "r²SCAN", "starting_structure": "a calculated one from the Alexandria database"}, "ground_state": {"method": "r²SCAN", "program": "our DFT code", "energy_above_hull_meV_per_atom": 44, "magnetic_order": "ferromagnetic", "kind_of_order_is_decided_in_this_method": false}, "notes_on_the_results": {"notes": ["Within 1.5 eV of the Fermi level the density of states, per eV and atom and averaged over about 0.1 eV, is highest (1.78) at +1.00 eV. Within 1.5 eV of the Fermi level it is lowest (0.27) at −1.15 eV.", "The remaining notes are on the crystal's structure and ground state.", "The magnetic order is undecided, since a rougher run with opposed spins, which are slight within the atomic spheres, ended near or below parallel spins and wasn't followed up."]}, "run_times": {"this_property": ["Our DFT code, r²SCAN single point with density of states (22 atoms, 243 k-points, 768-point k-mesh for the density of states, spin-polarised): 12 min on 16 vCPUs (Intel Xeon)."]}}